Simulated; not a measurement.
{"formula": "Nd3S2Cl5", "space_group": "P2_1/c", "property": "band gap", "method": {"name": "HSE06, without phonons or spin–orbit coupling", "program": "our DFT code", "known_error": "In our tests on crystals other than halides to which it gave 4 to 6 eV, HSE06 missed 14 measured band gaps by 0.4 eV on average, nearly always too narrow, and 28 edges of absorption by as much, either way."}, "notes": ["HSE06's band edges were sought on its k-mesh, at points where the ground state's bands lie at or near their edges, and where its own levels pointed to a narrower gap. So a place that symmetry doesn't fix is usually taken from those bands, and is only rough.", "Real 4f levels can lie within the gap, and absorb light below it.", "Coordinates of k are in the reciprocal axes of the conventional cell.", "The remaining notes are on the crystal's structure and ground state.", "Nd is calculated as trivalent, with its 4f electrons held in the core, so their moment and levels are left out. Its PAW file is pslibrary's, regenerated with an added f projector that was set by agreement with VASP."], "values": {"band_gap_eV": 4.19, "gap_type": "direct", "valence_top_at": "near k = (0, 0.41, 0)", "conduction_bottom_at": "near k = (0, 0.41, 0)", "least_direct_gap_eV": 4.19}, "structure": {"cell": {"a": 21.81, "b": 6.549, "c": 7.064, "beta": 97.77}, "sites": [["Nd", "4e", 0.0957, 0.0448, 0.2077], ["Nd", "4e", 0.2492, 0.0437, 0.8611], ["Nd", "4e", 0.4006, 0.044, 0.3376], ["S", "4e", 0.1679, 0.1857, 0.5367], ["S", "4e", 0.3264, 0.1858, 0.6001], ["Cl", "4e", 0.0109, 0.2318, 0.9001], ["Cl", "4e", 0.1264, 0.6679, 0.3839], ["Cl", "4e", 0.2552, 0.6357, 0.7297], ["Cl", "4e", 0.3816, 0.6498, 0.4783], ["Cl", "4e", 0.4819, 0.1773, 0.6626]], "relaxed_in": "r²SCAN+rVV10", "starting_structure": "a calculated one from the Materials Project"}, "ground_state": {"method": "r²SCAN+rVV10", "program": "our DFT code", "energy_above_hull_meV_per_atom": 0, "band_gap_eV": 3.54, "magnetic_order_without_4f_moments": "none"}, "run_times": {"this_property": ["Our DFT code, HSE06 single point with band energies (40 atoms, 9 k-points, bands at 9 k-points): 9.5 min on 32 vCPUs (AMD EPYC)."]}}